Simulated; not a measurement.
{"formula": "CaMn2Ge2", "space_group": "I4/mmm", "property": "vacancy", "of": {"defect": "Mn vacancy", "charge": 0}, "method": {"name": "r²SCAN supercell, relaxed in a fixed cell", "program": "dft", "known_error": "In 25 pure metals the vacancy's energy was 0.3 eV from the measured one on average and up to 1.1 eV off; no alloy or metallic compound was checked, and of magnetic compounds only two oxides, whose O vacancies were 0.3 and 0.9 eV too high."}, "notes": ["It is in an antiferromagnetic supercell of 50 atoms that repeats every 9.4 Å.", "In the compound the chemical potential of Mn is at most its element's, and wherever it is lower, the vacancy costs less by as much.", "The remaining notes are on the crystal's structure and ground state.", "r²SCAN can give a metal moments that are too large, or that the real one lacks, and can choose the wrong order.", "r²SCAN's large moments on Mn made several metals' volumes over 5% too large in our tests."], "structure": {"cell": {"a": 4.19, "c": 10.767}, "sites": [["Ca", "2a", 0, 0, 0], ["Mn", "4d", 0, 0.5, 0.25], ["Ge", "4e", 0, 0, 0.3826]], "relaxed_in": "r²SCAN", "starting_structure": "a measured one from the Crystallography Open Database"}, "values": {"formation_energy_with_its_atom_put_in_its_element_eV": 1.43, "the_same_with_no_atom_moved_eV": 1.52, "element_as": "antiferromagnetic δ-Mn (space group Im-3m, lower in r²SCAN than its usual form)", "change_of_net_moment_muB": 3.9}, "ground_state": {"method": "r²SCAN", "program": "dft", "energy_above_hull_meV_per_atom": 0, "magnetic_order": "antiferromagnetic"}, "notes_on_the_results": {"notes": ["Relaxing moves the nearest atoms: 4 Ge by 0.10 Å inwards; 4 Mn by 0.02 Å outwards.", "A learned potential (PET-OMat) gave DFT its first guess, and found no other low minimum by pushing the atoms around this vacancy."]}, "run_times": {"this_property": ["The learned potential PET-OMat, relaxations of a supercell with a vacancy (49 atoms, 1 defect position): 29 s on 16 vCPUs (AMD EPYC).", "r²SCAN relaxation in a fixed cell, 2 runs (18 k-points, spin-polarised): 82 s (50 atoms, 4 steps) and 2.2 min (49 atoms, 5 steps) on 16 vCPUs (AMD EPYC).", "r²SCAN single point, 2 runs (spin-polarised): 27 s (5 atoms, 1,680 k-points) and 2.2 min (49 atoms, 18 k-points) on 16 vCPUs.", "r²SCAN single point (5 atoms, 180 k-points, spin-polarised): 23 s on 4 vCPUs (Intel Xeon).", "r²SCAN single point (49 atoms, 168 k-points, spin-polarised): 7.3 min on 16 vCPUs (AMD EPYC).", "Together these used 3.8 vCPU-hours.", "Its runs, timed or not, include those on the perfect crystal, but not any shared ones behind its element's energy."]}}